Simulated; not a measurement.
{"material": "amorphous B₄₀H₂₇C₂₃N₁₀ at 1.783 g/cm³", "family": "covalent amorphous films", "design": {"base": "B", "second": "N", "second_percent": 10, "third": "H", "third_percent": 27, "fourth": "C", "fourth_percent": 23, "packing": 70}, "nominal_atomic_percent": {"B": 40.0, "C": 23.0, "H": 27.0, "N": 10.0}, "method": "One cell of this glass, which learned potentials quenched from the melt and DFT then relaxed. One cell's values scatter about the glass's. Springs hindered gas molecules from forming while it was hot, and where there is Si they also hinder any O from bonding to C or H. The density is an input. So fast a quench leaves far more dangling bonds than a real film has, and the composition may really crystallise or unmix. VASP then calculated the cells in r²SCAN+rVV10 at one k-point, without spin. A cell counts as relaxed if no force is over 0.15 eV/Å. A learned potential proposes how the ions follow a strain or a field, and directions in which it slides are pinned. That can leave one cell's modulus a fifth too high. The moduli are Voigt's averages, an upper bound. Neighbours are counted within 0.4 Å of the sum of their covalent radii but not across four-membered rings, and their means are over the atoms other than hydrogen. The mean bond length averages each kind of bond's median, and leaves out bonds to hydrogen. The formation energy is from the elements' crystals and molecules, whose runs had their own cutoff and k-meshes, with no correction. The electrons' responses are plain r²SCAN's. The spectrum is of independent electrons on a finer mesh, with the empty bands raised by HSE06's shift. The index is at 633 nm, from ε∞ in a finite field, with that spectrum's dispersion. A defect's absorption can pull a cell's index below √ε∞.", "check_against_measurements": {"summary": "Against measurements on deposited films, at their measured densities, this method's mean error, and its root-mean-square error in a change, were: Young's modulus 15% high and 31% (9 cases, and 4 with no value); index 31% high and 76% (10 cases, and 7 with no value); dielectric constant κ 4% low and 23% (13 cases, and 1 with no value). Over amorphous materials of all sorts, they were 1% high and 2% for 50 bond lengths, and 1% high and 13% for 53 coordination numbers. The index did no better than predicting no change. No formation energy or thermal conductivity was compared.", "properties": {"Young's modulus": {"bar": "missed, with an error in a change of 31%, against a bar of 22% and 143% for predicting no change", "least_change_taken_as_resolved": "37%"}, "dielectric constant κ": {"bar": "missed, with an error in a change of 23%, against a bar of 15% and 40% for predicting no change", "least_change_taken_as_resolved": "27%"}, "mean bond length": {"bar": "missed, with an error in a change of 2.7% among films, against a bar of 2% and 22% for predicting no change", "least_change_taken_as_resolved": "4%"}, "mean coordination number": {"bar": "missed, with an error in a change of 13% (15% among films), against a bar of 10% and 69% for predicting no change", "least_change_taken_as_resolved": "17%"}}, "failed": {"refractive index": "an error in a change of 76%, against a bar of 3.5% and 18% for predicting no change"}}, "atoms_in_the_cell": {"B": 49, "C": 28, "H": 33, "N": 12}, "density_g_per_cm3": 1.783, "youngs_modulus_gpa": 127.334, "mean_coordination": 3.753, "mean_bond_length_angstrom": 1.596, "formation_energy_ev_per_atom": -0.142, "pressure_gpa": 0.532, "bulk_modulus_gpa": 91.676, "shear_modulus_gpa": 50.19, "failures": [], "structure_from_the_learned_potential": {"cubic_cell_side_angstrom": 9.98, "positions_angstrom": {"B": [[3.679, 4.043, 6.491], [4.238, 0.41, 2.285], [6.823, 3.01, 6.811], [2.432, 7.488, 8.297], [1.175, 5.355, 7.045], [3.701, 0.115, 4.805], [0.973, 3.604, 7.067], [3.829, 4.927, 8.057], [0.195, 8.946, 0.817], [6.012, 9.879, 8.719], [7.903, 1.16, 7.571], [3.556, 3.179, 8.028], [6.011, 9.272, 1.091], [5.972, 6.222, 4.632], [2.054, 4.303, 5.879], [9.866, 1.072, 9.022], [0.009, 7.592, 7.674], [1.108, 4.427, 8.639], [8.302, 0.323, 0.001], [7.961, 8.849, 2.181], [5.09, 3.107, 8.295], [2.748, 4.129, 9.286], [6.722, 1.42, 1.767], [4.511, 8.025, 9.536], [1.724, 1.492, 3.446], [6.97, 3.467, 4.448], [9.377, 2.24, 4.383], [1.842, 8.681, 6.23], [2.494, 2.782, 6.714], [6.51, 4.685, 2.708], [1.894, 9.432, 2.824], [4.97, 2.696, 2.547], [4.129, 9.034, 7.291], [6.944, 2.279, 9.433], [3.087, 5.012, 1.53], [5.939, 1.124, 4.114], [1.016, 9.737, 8.614], [2.314, 5.765, 8.383], [9.872, 7.141, 5.341], [9.929, 9.84, 4.472], [9.824, 7.76, 3.082], [5.697, 0.708, 6.367], [7.788, 6.879, 3.572], [2.912, 5.583, 6.702], [5.676, 8.245, 3.212], [4.048, 7.718, 5.285], [7.502, 1.239, 4.804], [1.902, 2.705, 8.391], [2.229, 0.785, 0.439]], "C": [[1.087, 2.387, 2.298], [1.315, 8.451, 7.706], [7.172, 2.746, 0.981], [6.376, 5.57, 5.991], [7.017, 1.529, 6.366], [2.493, 6.178, 2.253], [5.624, 3.686, 3.533], [7.087, 4.207, 5.82], [6.889, 4.262, 1.25], [1.492, 1.255, 9.106], [2.973, 0.446, 3.444], [0.618, 1.373, 4.567], [3.949, 2.663, 1.334], [8.882, 8.258, 8.546], [7.42, 0.081, 1.367], [9.542, 9.331, 9.413], [7.229, 0.832, 8.924], [1.61, 9.505, 1.25], [9.881, 6.362, 6.716], [3.367, 8.956, 5.89], [3.369, 3.879, 0.771], [6.529, 3.347, 8.352], [3.588, 1.322, 1.1], [9.276, 8.04, 1.688], [9.825, 4.634, 9.568], [8.432, 9.918, 4.728], [0.924, 8.644, 3.702], [0.862, 8.375, 5.129]], "H": [[1.804, 4.327, 4.716], [0.938, 3.402, 2.693], [9.86, 1.637, 6.957], [4.263, 7.189, 0.362], [9.572, 5.692, 9.666], [2.136, 5.858, 3.234], [0.078, 1.992, 2.125], [4.593, 3.829, 5.795], [5.646, 5.611, 6.787], [8.952, 4.126, 9.161], [7.145, 6.3, 6.309], [8.983, 5.778, 6.904], [9.881, 3.315, 6.664], [8.261, 2.665, 1.124], [3.181, 7.015, 2.363], [9.223, 1.537, 0.067], [1.047, 1.427, 5.561], [8.166, 4.363, 5.955], [2.69, 1.764, 6.152], [1.632, 6.498, 1.655], [4.81, 5.461, 8.455], [1.559, 2.519, 1.338], [8.816, 7.202, 1.15], [8.286, 8.734, 7.744], [3.502, 6.55, 5.982], [7.911, 9.041, 5.107], [6.674, 4.395, 8.613], [5.994, 4.563, 0.684], [8.174, 7.623, 9.078], [2.273, 8.676, 0.888], [4.897, 4.248, 4.12], [7.714, 4.83, 0.826], [0.005, 4.251, 0.598]], "N": [[5.27, 9.879, 7.472], [8.17, 2.666, 4.112], [9.146, 6.925, 4.062], [5.045, 9.02, 2.204], [6.848, 5.798, 3.511], [3.733, 8.147, 8.355], [7.129, 8.076, 3.074], [5.591, 8.955, 9.745], [5.514, 1.346, 2.719], [5.098, 7.399, 4.396], [4.996, 0.701, 5.088], [9.282, 1.296, 7.699]]}}, "structure_relaxed_by_dft": {"cubic_cell_side_angstrom": 9.98, "positions_angstrom": {"B": [[3.705, 3.985, 6.506], [4.213, 0.453, 2.292], [6.803, 3.044, 6.809], [2.473, 7.43, 8.327], [1.192, 5.321, 7.025], [3.681, 0.129, 4.818], [0.971, 3.564, 7.029], [3.822, 4.866, 8.069], [0.219, 8.915, 0.795], [6.003, 9.899, 8.724], [7.87, 1.189, 7.566], [3.534, 3.095, 8.041], [6.011, 9.308, 1.092], [5.966, 6.214, 4.631], [2.083, 4.254, 5.861], [9.841, 0.998, 9.011], [0.025, 7.569, 7.664], [1.076, 4.384, 8.608], [8.308, 0.356, 9.974], [7.957, 8.842, 2.132], [5.054, 3.142, 8.298], [2.725, 4.093, 9.273], [6.742, 1.428, 1.767], [4.564, 7.997, 9.534], [1.725, 1.511, 3.454], [6.949, 3.555, 4.422], [9.356, 2.262, 4.36], [1.848, 8.663, 6.249], [2.498, 2.736, 6.699], [6.506, 4.683, 2.719], [1.884, 9.483, 2.827], [4.954, 2.724, 2.542], [4.154, 8.998, 7.299], [6.94, 2.301, 9.427], [3.064, 5.046, 1.533], [5.944, 1.1, 4.097], [1.052, 9.696, 8.621], [2.314, 5.706, 8.391], [9.879, 7.151, 5.333], [9.935, 9.848, 4.502], [9.816, 7.792, 3.085], [5.68, 0.711, 6.371], [7.807, 6.876, 3.532], [2.938, 5.537, 6.698], [5.69, 8.247, 3.161], [4.134, 7.87, 5.209], [7.514, 1.258, 4.809], [1.865, 2.672, 8.384], [2.239, 0.774, 0.42]], "C": [[1.074, 2.393, 2.301], [1.349, 8.402, 7.728], [7.188, 2.749, 0.971], [6.361, 5.601, 6.004], [6.979, 1.558, 6.356], [2.532, 6.224, 2.315], [5.576, 3.725, 3.539], [7.069, 4.241, 5.824], [6.913, 4.263, 1.271], [1.465, 1.228, 9.096], [2.984, 0.476, 3.463], [0.606, 1.397, 4.574], [3.935, 2.674, 1.322], [8.891, 8.241, 8.529], [7.458, 0.103, 1.351], [9.563, 9.309, 9.4], [7.215, 0.852, 8.923], [1.629, 9.489, 1.248], [9.909, 6.348, 6.69], [3.363, 8.93, 5.889], [3.315, 3.897, 0.787], [6.504, 3.383, 8.361], [3.589, 1.336, 1.063], [9.284, 8.043, 1.681], [9.788, 4.594, 9.532], [8.409, 9.95, 4.752], [0.896, 8.691, 3.7], [0.807, 8.457, 5.153]], "H": [[1.864, 4.267, 4.687], [0.871, 3.388, 2.728], [9.844, 1.643, 6.969], [4.338, 7.147, 0.359], [9.455, 5.638, 9.527], [2.242, 5.908, 3.326], [0.082, 1.955, 2.104], [4.652, 3.779, 5.839], [5.629, 5.655, 6.804], [8.946, 3.988, 9.191], [7.13, 6.352, 6.296], [9.002, 5.752, 6.844], [9.892, 3.266, 6.59], [8.281, 2.646, 1.062], [3.206, 7.083, 2.379], [9.167, 1.467, 0.082], [0.992, 1.495, 5.584], [8.156, 4.376, 5.956], [2.682, 1.698, 6.146], [1.608, 6.55, 1.815], [4.813, 5.387, 8.47], [1.543, 2.574, 1.342], [8.823, 7.189, 1.159], [8.264, 8.74, 7.76], [3.433, 6.48, 6.064], [7.888, 9.085, 5.171], [6.723, 4.422, 8.611], [6.018, 4.585, 0.708], [8.192, 7.603, 9.081], [2.32, 8.664, 0.939], [4.855, 4.321, 4.111], [7.739, 4.847, 0.856], [0.007, 4.323, 0.596]], "N": [[5.254, 9.886, 7.477], [8.131, 2.673, 4.124], [9.148, 6.943, 4.062], [5.046, 9.063, 2.203], [6.881, 5.782, 3.53], [3.777, 8.09, 8.348], [7.135, 8.076, 3.042], [5.613, 8.959, 9.749], [5.541, 1.38, 2.701], [5.12, 7.407, 4.36], [5.001, 0.684, 5.078], [9.249, 1.296, 7.698]]}}, "run_times": ["melt and quenches on learned NEPs in LAMMPS, and an anneal on PET-MAD-S 1.6, 6 runs (122 atoms): 5,360 to 6,363 s each on 4 vCPUs (AMD EPYC).", "r²SCAN+rVV10 relaxation in VASP, 6 runs (122 atoms): 328 to 891 s each on 16 vCPUs (AMD EPYC, Intel Xeon).", "r²SCAN response to a field in VASP, 4 runs (122 atoms): 956 to 1,902 s each on 16 vCPUs (AMD EPYC).", "r²SCAN+rVV10 force constants in VASP, 3 runs (122 atoms): 709 to 800 s each on 16 vCPUs (AMD EPYC).", "r²SCAN+rVV10 elastic constants in VASP, 6 runs (122 atoms): 580 to 1,493 s each on 16 vCPUs (AMD EPYC, Intel Xeon).", "HSE06 levels in VASP, 4 runs (122 atoms): 49 to 127 s each on 16 vCPUs (AMD EPYC, Intel Xeon).", "r²SCAN optical spectrum in VASP, 4 runs (122 atoms): 326 to 566 s each on 16 vCPUs (AMD EPYC).", "r²SCAN+rVV10 force constants in VASP, with no result: 345 s on 16 vCPUs (AMD EPYC)."]}